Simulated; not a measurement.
{"formula": "Rb3KMg2H8", "space_group": "P-3m1", "property": "electric field gradients and quadrupole couplings", "method": {"name": "r²SCAN", "program": "dft", "known_error": "In our tests on 74 crystals, 83 quadrupole couplings of various elements lay typically 10% from the measured ones, and within 25% four times in five, though small ones can be far off."}, "notes": ["The gradients are for atoms at rest. Vzz is the tensor's principal value of largest size. A coupling is the size of eQVzz/h, for the isotope's tabulated quadrupole moment Q (Stone, IAEA, INDC(NDS)-0833, 2021). A site's number counts its element's sites in the structure's order.", "Our tests had no ²H.", "The remaining notes are on the crystal's structure and ground state.", "The gap in r²SCAN is typically 20 to 30% too narrow, by our tests."], "structure": {"cell": {"a": 6.377, "c": 8.082}, "sites": [["Rb", "1a", 0, 0, 0], ["Rb", "2d", "1/3", "2/3", 0.3467], ["K", "1b", 0, 0, 0.5], ["Mg", "2d", "1/3", "2/3", 0.7958], ["H", "2d", "1/3", "2/3", 0.0186], ["H", "6i", 0.181, 0.819, 0.6995]], "relaxed_in": "r²SCAN", "starting_structure": "a calculated one from the Alexandria database"}, "values": {"sites": {"Rb1": {"Vzz_1e21_V_per_m2": -1.66, "asymmetry": 0.0, "isotope": "87Rb", "quadrupole_coupling_size_MHz": 5.35, "highest_NQR_line_MHz": 2.68}, "Rb2": {"Vzz_1e21_V_per_m2": -2.54, "asymmetry": 0.0, "isotope": "87Rb", "quadrupole_coupling_size_MHz": 8.19, "highest_NQR_line_MHz": 4.1}, "K": {"Vzz_1e21_V_per_m2": -1.22, "asymmetry": 0.0, "isotope": "39K", "quadrupole_coupling_size_MHz": 1.77, "highest_NQR_line_MHz": 0.887}, "Mg": {"Vzz_1e21_V_per_m2": -1.28, "asymmetry": 0.0, "Vzz_axis": "along c (towards a neighbouring H)", "isotope": "25Mg", "quadrupole_coupling_size_MHz": 6.15, "highest_NQR_line_MHz": 1.85}, "H1": {"Vzz_1e21_V_per_m2": 0.63, "asymmetry": 0.0, "isotope": "2H", "quadrupole_coupling_size_MHz": 0.043, "highest_NQR_line_MHz": 0.033}, "H2": {"Vzz_1e21_V_per_m2": 0.5, "asymmetry": 0.01, "isotope": "2H", "quadrupole_coupling_size_MHz": 0.034, "highest_NQR_line_MHz": 0.026}}}, "ground_state": {"method": "r²SCAN", "program": "dft", "energy_above_hull_meV_per_atom": 42, "magnetic_order": "none"}, "run_times": {"this_property": ["r²SCAN single point with electric field gradients (14 atoms, 144 k-points): 13 s on 4 vCPUs (Intel Xeon)."]}}